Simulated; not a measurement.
{"formula": "Gd5O4(SeO3)2Cl3", "space_group": "C2/m", "property": "orbital make-up of the electronic states", "method": {"name": "r²SCAN, with Löwdin's projections of the states", "program": "our DFT code", "known_error": "In our tests on 61 crystals, our DFT code and VASP agreed within 0.05 eV on a centre and 1 point on a share nine times in ten, but another choice of orbitals often changes a share by 10 to 60% of itself, and typically moves a centre by 0.1 eV, or by 0.3 for an early metal's d and 0.7 for a metal's p."}, "notes": ["Our DFT code projects the states on free atoms' orbitals, made orthogonal by Löwdin's method, and our own script averages over energy, so counts and shares are approximate.", "A shell's centre is the mean energy of the middle 80% of its filled states, over all its element's atoms, and its marks are the means around their 10% and 90% points. Its count includes its share of the bonds, so a formally empty shell has one too.", "What a shell has below the lowest energy that is counted, as in the 2s bands of N, O and F, is left out, so its count can be short.", "r²SCAN puts Gd's filled 4f states about 3 eV too high, and its empty ones too low.", "Energies are from the valence-band top, and states are counted down to −12 eV. A shell may have gaps between its marks, so its centre is a mean and needn't be a level. Weight in a distant band can pull a mark far out, and the centre too.", "The shares of the highest filled and the lowest empty state are means over any states that are degenerate with them. Those within 0.3 eV can differ, since a flatter band nearby can outweigh that state.", "The rest of the states lies in shells that aren't named, such as most elements' outer s, or in no orbital, as between the atoms. Most metals' empty p shells aren't projected on, so their neighbours' counts and shares take in part of that weight.", "The d shell of Gd is wide enough to take in part of the neighbours' states, so its weight in the filled states can be too high.", "These states are calculated without spin–orbit coupling, which would split Gd 4f and Se 4p.", "The remaining notes are on the crystal's structure and ground state.", "The gap in r²SCAN is typically 20 to 30% too narrow, by our tests.", "r²SCAN can choose the wrong magnetic order, or give one to a crystal that really has none."], "caution": "The crystal's structure or ground state is in some doubt; see the notes after the results.", "structure": {"cell": {"a": 12.347, "b": 5.493, "c": 9.874, "beta": 89.63}, "sites": [["Gd", "2a", 0, 0, 0], ["Gd", "4i", 0.288, 0, 0.1053], ["Gd", "4i", 0.3995, 0, 0.763], ["Se", "4i", 0.0911, 0, 0.6848], ["Cl", "2d", 0, 0.5, 0.5], ["Cl", "4i", 0.1646, 0, 0.3514], ["O", "4i", 0.2228, 0, 0.7188], ["O", "8j", 0.0548, 0.2364, 0.7938], ["O", "8j", 0.1445, 0.2545, 0.0593]], "relaxed_in": "r²SCAN", "starting_structure": "a calculated one from the Open Quantum Materials Database"}, "values": {"filled_shells": {"Gd 5d": {"electrons_per_atom": 1.2, "centre_eV": -2.53, "lower_mark_eV": -5.0, "upper_mark_eV": -1.1}, "Gd 4f": {"electrons_per_atom": 7.1, "centre_eV": -2.58, "lower_mark_eV": -2.9, "upper_mark_eV": -1.9}, "Se 4p": {"electrons_per_atom": 2.1, "centre_eV": -5.37, "lower_mark_eV": -6.5, "upper_mark_eV": -1.7}, "Cl 3p": {"electrons_per_atom": 5.5, "centre_eV": -1.45, "lower_mark_eV": -2.8, "upper_mark_eV": -0.7}, "O 2p": {"electrons_per_atom": 4.8, "centre_eV": -2.49, "lower_mark_eV": -5.7, "upper_mark_eV": -0.7}}, "shares_within_0.3_eV_of_the_valence_band_top_percent": {"O 2p": 81, "Gd 4f": 8, "Gd 5d": 5, "Cl 3p": 4, "the rest": 2}, "shares_within_0.3_eV_of_the_conduction_band_bottom_percent": {"Gd 4f": 62, "Se 4p": 15, "Gd 5d": 11, "O 2p": 5, "the rest": 6}, "shares_of_the_highest_filled_state_percent": {"O 2p": 81, "Gd 4f": 10, "Gd 5d": 4, "Cl 3p": 2, "the rest": 2}, "shares_of_the_lowest_empty_state_percent": {"Gd 4f": 48, "Gd 5d": 27, "Se 4p": 12, "O 2p": 5, "the rest": 7}}, "ground_state": {"method": "r²SCAN", "program": "our DFT code", "energy_above_hull_meV_per_atom": 0, "magnetic_order": "antiferromagnetic", "kind_of_order_is_decided_in_this_method": false}, "notes_on_the_results": {"notes": ["The remaining notes are on the crystal's structure and ground state.", "The magnetic order is undecided, since the lowest states are too close to rank with confidence."]}, "run_times": {"this_property": ["Our DFT code, r²SCAN single point with density of states (40 atoms, 5×5×5 k-mesh, 11×11×11 k-mesh for the density of states, spin-polarised): 16 min on 16 vCPUs (Intel Xeon)."]}}